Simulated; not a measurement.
{"formula": "MgZnTe2", "space_group": "I-42d", "property": "point defect", "of": {"defect": "F on Te's site"}, "method": {"name": "r²SCAN+rVV10 supercell at one k-point, searched from several starting structures in PBEsol, corrected for its size, and set against HSE06's band edges", "program": "VASP 6.6.1, with our DFT code for the band edges and the permittivity, and pydefect 0.10.1 for the correction", "known_error": "Twenty donors' levels were 0.15 eV from measured ones on average, but the seven deeper than 0.1 eV were 0.4 off and the worst 1.4; formation energies were 0.5 eV off for Schottky and Frenkel pairs, nearly all in halides, and a like calculation of neutral oxygen vacancies was 0.8 eV off."}, "notes": ["Charges from +1 to −3 were calculated, in a supercell of 48 atoms whose images lie 11.7 Å apart. There, at one mean-value k-point, away from Γ, VASP relaxed 20 defect structures with PBEsol, and then, with r²SCAN+rVV10, the best at each charge that the defect held. A relaxation stops, often at its first step in the second functional, once it is predicted to gain under 4 meV more in the first or 8 meV in the second, and that gain is counted. One that runs out of steps may have up to 50 meV left. The size correction (after Kumagai and Oba) uses a static permittivity of 8.6 to 8.7 by axis.", "F₂ is taken as no richer than at 1000 K and 1 bar, and all else is at 0 K.", "The remaining notes are on the crystal's structure and ground state.", "The gap in r²SCAN+rVV10 is typically 20 to 30% too narrow, by our tests.", "With spin–orbit coupling a gap in r²SCAN+rVV10 is usually too narrow, so it needn't be nearer the real one than the gap without."], "caution": "Some of these results are doubtful; see the notes after them.", "structure": {"cell": {"a": 6.289, "c": 12.42}, "sites": [["Mg", "4a", 0, 0, 0], ["Zn", "4b", 0, 0, 0.5], ["Te", "8d", 0.2686, 0.25, 0.125]], "relaxed_in": "r²SCAN+rVV10", "starting_structure": "a calculated one from the Alexandria database"}, "values": {"host_band_gap_eV": 2.79, "stable_charges": [1, -1], "transition_levels": [{"charges": "+1/-1", "above_valence_band_eV": 1.66, "below_conduction_band_eV": 1.13}], "formation_energy_with_fermi_level_at_valence_band_top_eV": {"+1": 0.43, "-1": 3.75, "-2": 6.85, "-3": 9.64}, "formation_energy_with_fermi_level_in_mid_gap_eV": 1.83, "growth_for_these_energies": {"favours_the_defect": "most", "chemical_potentials_from_elements_at_0_K_eV": {"F": -5.31, "Te": -1.07}, "in_equilibrium_with": ["the phases into which the crystal would decompose, in its place", "elemental Zn", "solid MgTe from the Materials Project", "solid ZnTe from the Materials Project", "solid MgF₂ from the Materials Project"]}}, "ground_state": {"method": "r²SCAN+rVV10", "program": "our DFT code", "energy_above_hull_meV_per_atom": 16, "magnetic_order": "none"}, "notes_on_the_results": {"notes": ["Aligned by the mean electrostatic potential, HSE06's valence-band top lies 0.27 eV below r²SCAN+rVV10's, and its conduction-band bottom 0.09 eV above r²SCAN+rVV10's, whose gap is 2.43 eV with the supercell's settings. These values leave out spin–orbit coupling, which narrows the ground state's gap by 0.26 eV. Unless it is said below, a deep level stays put while those edges move, so its depth changes by that edge's shift.", "The level (+1/−1) takes more than one electron at once (negative U), and there the charge 0 lies 0.22 eV higher with its electron self-trapped (and its self-interaction taken out).", "At a charge of +1, it has 2 Mg at 1.91 Å, where Te had 2 Zn at 2.65 Å and 2 Mg at 2.78 Å (of which 2 Zn are now 3.96 to 4.02 Å away), and lies 1.1 Å off the site. At a charge of −1, it has 2 Mg at 1.89 Å, where Te had 2 Zn at 2.65 Å and 2 Mg at 2.78 Å (of which 2 Zn are now 3.28 to 3.45 Å away), and lies 1.4 Å off the site, and one Zn atom has moved 1.4 Å off its site.", "At a charge of −3 it or the atoms near it can rearrange, but the best such structure that was found misses being stable by 0.31 eV where it comes nearest: it has 2 Mg at 1.89 Å, where Te had 2 Zn at 2.65 Å and 2 Mg at 2.78 Å (of which 2 Zn are now 3.29 to 3.32 Å away), and lies 2.1 Å off the site, and 2 Zn atoms have moved 1.3 Å towards the defect's site.", "These energies put the crystal 16 meV per atom above its competing phases of other formulas, which is within the functional's error, so it is taken as level with them, which narrows the chemical potentials' range or fixes them.", "The following capture's numbers are only for information, and aren't settled, since one of its two states is never stable. At a charge of 0 the defect can capture a hole from the valence-band top, which frees 1.88 eV. The atoms then move, by 8.0 amu^½ Å in mass-weighted distance, and give 0.92 eV to phonons, so the emission peaks at 0.96 eV. Of that relaxation, 0.09 eV is the correction for the cell's size, mostly for the ions' polarisation beyond it. The motion and its forces are only those within the cell. By the forces that set off that motion, the phonons' mean energy is 16 meV, and so the Huang–Rhys factor is 59. That makes the band 0.28 eV wide at half its height in the cold, and 0.52 eV at 300 K. The two states' parabolas cross 0.25 eV up, which is the classical barrier to capture without light. Any error in HSE06's gap passes into these energies. This capture is at the level (+1/0), 1.88 eV above the valence-band top and 0.91 eV below the conduction-band bottom. That isn't among the levels above, since the state at a charge of 0 misses being stable by 0.22 eV where it comes nearest. In that state the electron traps itself. 44% of its orbital is on one Zn, with 32% in all on three Te nearby. The Zn's 3 bonds to Te, of 2.57 Å, lengthen by 0.17 Å. The Zn moves 0.91 Å relative to those neighbours.", "With the Fermi level at the valence-band top, the formation energy is 2.32 eV at a charge of 0. By these runs that charge is never stable.", "The size correction reaches 2.2 eV, so the energy at a charge of −3 is less sure. Only the nearest neighbours are listed, so longer bonds may be left out. HSE06 often makes so wide a gap too narrow, by a few tenths of an eV or, in the widest, by over 2 eV, so levels may lie further from one edge or both than is given, and one just inside the true gap may be missed. The edges' error also passes into the formation energies of charged states, and of those with a shallow or localised carrier."]}, "run_times": {"this_property": ["Our DFT code, r²SCAN single point, 2 runs (8 atoms): 8 s (36 k-points) and 10 s (147 k-points) on 4 vCPUs (AMD EPYC).", "Our DFT code, r²SCAN single point with band energies, 3 runs (8 atoms): from 8 s (36 k-points, bands at 3 k-points) to 14 s (36 k-points, bands at 39 k-points) on 4 vCPUs (AMD EPYC), summing to 34 s.", "Our DFT code, HSE06 single point with band energies (8 atoms, 75 k-points, bands at 3 k-points): 77 s on 16 vCPUs (AMD EPYC).", "Our DFT code, r²SCAN DFPT Γ-point phonons, permittivity and Born charges with their ground state (8 atoms, 75 k-points, further k-points of its own for the field's response): 46 s on 16 vCPUs (AMD EPYC).", "pydefect, finite-size charge corrections, 27 runs: 2 to 3 s each on 4 vCPUs (Intel Xeon), summing to 55 s.", "Its runs, timed or not, include those on the perfect crystal, and any on an element, but not those behind its hull of competing phases."]}}